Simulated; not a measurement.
{"formula": "Ba8RhPd2In", "space_group": "P2/m", "property": "orbital make-up of the electronic states", "method": {"name": "r²SCAN, with Löwdin's projections of the states", "program": "our DFT code", "known_error": "In our tests on 61 crystals, our DFT code and VASP agreed within 0.05 eV on a centre and 1 point on a share nine times in ten, but another choice of orbitals often changes a share by 10 to 60% of itself, and typically moves a centre by 0.1 eV, or by 0.3 for an early metal's d and 0.7 for a metal's p."}, "notes": ["Our DFT code projects the states on free atoms' orbitals, made orthogonal by Löwdin's method, and our own script averages over energy, so counts and shares are approximate.", "A shell's centre is the mean energy of the middle 80% of its filled states, over all its element's atoms, and its marks are the means around their 10% and 90% points. Its count includes its share of the bonds, so a formally empty shell has one too.", "Energies are from the Fermi level, and states are counted down to −12 eV, or −17 for Ba 5p, In 5s and In 5p. A shell may have gaps between its marks, so its centre is a mean and needn't be a level. Weight in a distant band can pull a mark far out, and the centre too.", "Densities of states are of both spins, and are converged to about 5%, except beside narrow peaks and in dips. Those at the Fermi level are averaged over about 0.1 eV, so beside a steep edge they take in its tail.", "The rest of the states lies in shells that aren't named, such as most elements' outer s, or in no orbital, as between the atoms. Most metals' empty p shells aren't projected on, so their neighbours' counts and shares take in part of that weight.", "The empty d shell of Ba is projected on for the shares, and not for the counts.", "The d shell of Ba is wide enough to take in part of the neighbours' states, so its weight at the Fermi level can be too high.", "These states are calculated without spin–orbit coupling, which would split Ba 5p and In 5p."], "caution": "The crystal's structure or ground state is in some doubt; see the notes after the results.", "values": {"filled_shells": {"Ba 5p": {"electrons_per_atom": 6.0, "centre_eV": -14.28, "lower_mark_eV": -14.6, "upper_mark_eV": -14.0}, "Rh 4d": {"electrons_per_atom": 9.1, "centre_eV": -1.77, "lower_mark_eV": -2.0, "upper_mark_eV": -1.5}, "Pd 4d": {"electrons_per_atom": 9.7, "centre_eV": -2.78, "lower_mark_eV": -2.9, "upper_mark_eV": -2.7}, "In 5s": {"electrons_per_atom": 1.7, "centre_eV": -5.09, "lower_mark_eV": -5.2, "upper_mark_eV": -3.4}, "In 5p": {"electrons_per_atom": 3.2, "centre_eV": -0.78, "lower_mark_eV": -3.6, "upper_mark_eV": -0.2}}, "states_at_the_fermi_level_per_eV_per_atom": 0.56, "mean_states_per_eV_per_atom_in_ranges_from_the_fermi_level": {"−1.5 to 0 eV": 0.66, "−0.3 to 0 eV": 0.53, "0 to 0.3 eV": 0.63, "0 to 1.5 eV": 1.27}, "shares_at_the_fermi_level_percent": {"Ba 5d": 59, "In 5p": 13, "Rh 4d": 1, "Pd 4d": 1, "the rest": 25}, "states_at_the_fermi_level_per_eV_per_atom_of_its_element": {"Ba 5d": 0.5, "Rh 4d": 0.089, "Pd 4d": 0.034, "In 5s": 0.032, "In 5p": 0.89}}, "structure": {"cell": {"a": 7.566, "b": 9.809, "c": 7.626, "beta": 91.48}, "sites": [["Ba", "2m", 0.2755, 0, 0.6914], ["Ba", "2n", 0.2966, 0.5, 0.6612], ["Ba", "4o", 0.2179, 0.2212, 0.181], ["Rh", "1a", 0, 0, 0], ["Pd", "2l", 0.5, 0.2418, 0.5], ["In", "1b", 0, 0.5, 0]], "relaxed_in": "r²SCAN", "starting_structure": "a calculated one from the Alexandria database"}, "ground_state": {"method": "r²SCAN", "program": "our DFT code", "energy_above_hull_meV_per_atom": 68, "magnetic_order": "ferromagnetic", "kind_of_order_is_decided_in_this_method": false}, "notes_on_the_results": {"notes": ["Within 1.5 eV of the Fermi level the density of states, per eV and atom and averaged over about 0.1 eV, is highest (2.05) at +1.25 eV. Within 1.5 eV of the Fermi level it is lowest (0.29) at −1.20 eV.", "The remaining notes are on the crystal's structure and ground state.", "The magnetic order is undecided, since no order with opposed spins was tried. DFT often gives a metal weak moments that the real one lacks, so this one's may not be real."]}, "run_times": {"this_property": ["Our DFT code, r²SCAN single point with density of states, 8 runs (12 atoms, 567-point k-mesh for the density of states, spin-polarised): from 2.8 min (100 k-points) to 11 min (294 k-points) on 16 vCPUs (AMD EPYC), summing to 56 min.", "Of these, the runs added for the analysis of the shells (methods run: r²SCAN) used 7.1 vCPU-hours.", "Of these, the runs added for the analysis of the Fermi level (methods run: r²SCAN) used 7.9 vCPU-hours.", "A calculation may also rest on runs that weren't added for it."]}}